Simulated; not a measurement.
{"formula": "Cs2KCu2Cl6", "space_group": "C2/m", "property": "orbital make-up of the electronic states", "method": {"name": "r²SCAN+U+rVV10 (U = 3 eV on Cu), with Löwdin's projections of the states", "program": "our DFT code", "known_error": "In our tests on eleven compounds of Cr to Ni, VASP's U, which acts on other orbitals than our DFT code's, gave the d states 1 to 9 points more of the valence edge, in one made the lowest empty state another band's, and moved the d states' centre up by up to 0.4 eV and the anion's p down by up to 0.6 in the five where those were compared, while another choice of orbitals often changes a share by 10 to 60% of itself."}, "notes": ["Our DFT code projects the states on free atoms' orbitals, made orthogonal by Löwdin's method, and our own script averages over energy, so counts and shares are approximate.", "A shell's centre is the mean energy of the middle 80% of its filled states, over all its element's atoms, and its marks are the means around their 10% and 90% points. Its count includes its share of the bonds, so a formally empty shell has one too.", "Energies are from the Fermi level, and states are counted down to −12 eV, or −17 for Cs 5p, K 3p and Cl 3p. A shell may have gaps between its marks, so its centre is a mean and needn't be a level. Weight in a distant band can pull a mark far out, and the centre too.", "The U lowers the filled states of the shell that it acts on and raises the empty ones, so these figures depend on its size.", "Densities of states are of both spins, and are converged to about 5%, except beside narrow peaks and in dips. Those at the Fermi level are averaged over about 0.1 eV, so beside a steep edge they take in its tail.", "The empty d shells of Cs and K aren't projected on, though those of Ca, Sr and Ba are. So the other atoms' figures take in part of that weight, and can read up to about a fifth higher than they would beside one of those three.", "The rest of the states lies in shells that aren't named, such as most elements' outer s, or in no orbital, as between the atoms. Most metals' empty p shells aren't projected on, so their neighbours' counts and shares take in part of that weight.", "These states are calculated without spin–orbit coupling, which would split Cs 5p.", "The remaining notes are on the crystal's structure and ground state.", "r²SCAN+U+rVV10 can choose the wrong magnetic order, or give one to a crystal that really has none."], "caution": "The crystal's structure or ground state is in some doubt; see the notes after the results.", "structure": {"cell": {"a": 13.094, "b": 7.21, "c": 8.141, "beta": 117.12}, "sites": [["Cs", "4i", 0.2197, 0, 0.7121], ["K", "2a", 0, 0, 0], ["Cu", "4i", 0.4469, 0, 0.2977], ["Cl", "4i", 0.2596, 0, 0.1755], ["Cl", "8j", 0.0524, 0.2547, 0.3233]], "relaxed_in": "r²SCAN+U+rVV10 (U = 3 eV on Cu)", "starting_structure": "a calculated one from the Alexandria database"}, "values": {"filled_shells": {"Cs 5p": {"electrons_per_atom": 6.0, "centre_eV": -7.32, "lower_mark_eV": -7.4, "upper_mark_eV": -7.1}, "K 3p": {"electrons_per_atom": 6.0, "centre_eV": -12.5, "lower_mark_eV": -12.6, "upper_mark_eV": -12.4}, "Cu 3d": {"electrons_per_atom": 9.6, "centre_eV": -2.85, "lower_mark_eV": -4.3, "upper_mark_eV": -1.2}, "Cl 3p": {"electrons_per_atom": 5.7, "centre_eV": -2.58, "lower_mark_eV": -4.3, "upper_mark_eV": -1.2}}, "states_at_the_fermi_level_per_eV_per_atom": 0.55, "mean_states_per_eV_per_atom_in_ranges_from_the_fermi_level": {"−1.5 to 0 eV": 0.55, "−0.3 to 0 eV": 0.3, "0 to 0.3 eV": 0.3, "0 to 1.5 eV": 0.061}, "shares_at_the_fermi_level_percent": {"Cu 3d": 58, "Cl 3p": 39, "the rest": 3}, "states_at_the_fermi_level_per_eV_per_atom_of_its_element": {"Cu 3d": 1.75, "Cl 3p": 0.39}}, "ground_state": {"method": "r²SCAN+U+rVV10", "program": "our DFT code", "energy_above_hull_meV_per_atom": 64, "magnetic_order": "ferromagnetic", "kind_of_order_is_decided_in_this_method": false}, "notes_on_the_results": {"notes": ["Within 1.5 eV of the Fermi level the density of states, per eV and atom and averaged over about 0.1 eV, is highest (2.27) at the lower end of that range. Within 1.5 eV of the Fermi level it is lowest (0.000) at the upper end of that range.", "The remaining notes are on the crystal's structure and ground state.", "The magnetic order is undecided, since the lowest states are too close to rank with confidence.", "The electrons with a U may settle in several states, and this is the lowest that a search found in this cell.", "The ground state's Fermi level lies about 0.2 eV above a gap of about 0.7 eV, with 1 electron between them for every 11 atoms, and about 0.2 eV below a gap of about 3.5 eV, with 1 hole between them for every 11 atoms.", "The crystal comes out as a metal with its U, which suits insulators: a U favours moments, and an order of charges or orbitals that would open a gap can be missed."]}, "run_times": {"this_property": ["Our DFT code, r²SCAN+U+rVV10 single point with density of states (11 atoms, 180 k-points, 1,089-point k-mesh for the density of states, spin-polarised): 92 s on 16 vCPUs (AMD EPYC)."]}}